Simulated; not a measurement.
{"formula": "Cs4NdPm3Se8", "space_group": "R-3m", "property": "refractive index and optical absorption", "method": {"name": "r²SCAN+rVV10 by independent particles, moved to HSE06's gap, without excitons, local fields, phonons or spin–orbit coupling", "program": "our DFT code", "known_error": "We have no test with 4f electrons held in the core, and in our tests on 54 other crystals with direct gaps over 1.2 eV, it missed the refractive index measured below the gap by 3% on average."}, "notes": ["The 4f electrons of Nd and Pm are held in the core, so every transition from or to them is missing, and the real crystal can absorb light below these onsets.", "The onsets share the error of HSE06's gap. In our tests on six semiconductors with 4f electrons in the core, HSE06's gap was narrower than the measured one, mostly an edge of absorption, by 0.35 eV on average and by up to 0.6.", "The remaining notes are on the crystal's structure and ground state.", "Nd and Pm are calculated as trivalent, with their 4f electrons held in the core, so those moments and levels are left out. Their PAW files are pslibrary's, regenerated with an added f projector that was set by agreement with VASP.", "The gap in r²SCAN+rVV10 is usually too narrow, but the 4f levels that are left out, above all Pr's and Tb's, can really lie inside a wide gap, and make the real one narrower still."], "structure": {"cell": {"a": 8.652, "c": 25.011}, "sites": [["Cs", "3a", 0, 0, 0], ["Cs", "9e", 0.5, 0, 0], ["Nd", "3b", 0, 0, 0.5], ["Pm", "9d", 0.5, 0, 0.5], ["Se", "6c", 0, 0, 0.2303], ["Se", "18h", 0.1659, 0.8341, 0.1028]], "relaxed_in": "r²SCAN+rVV10", "starting_structure": "a calculated one from the Alexandria database"}, "values": {"refractive_index_at_long_wavelengths": 2.29, "electronic_permittivity": 5.26, "refractive_index_at_589_nm": 2.46, "refractive_index_at_589_nm_by_polarisation": {"across c": 2.5, "along c": 2.37}, "birefringence_at_long_wavelengths": 0.09, "birefringence_at_589_nm": 0.13, "abbe_number": null, "onset_of_direct_absorption_at_1_per_μm_eV": 3.09, "onset_above_band_gap_eV": 0.53, "onset_of_direct_absorption_at_10_per_μm_eV": 3.2, "direct_absorption_at_589_nm_per_μm": 0, "efficiency_of_an_ideal_solar_cell_0.5_μm_thick_by_direct_absorption_percent": 3.0}, "ground_state": {"method": "r²SCAN+rVV10", "program": "our DFT code", "energy_above_hull_meV_per_atom": 1, "magnetic_order_without_4f_moments": "none"}, "notes_on_the_results": {"notes": ["Every transition is moved up by 0.48 eV, which makes the least direct gap 2.56 eV, as in HSE06. That is also its band gap. The calculated cell is nearly 4 copies of a smaller one, whose bands it folds together, so the least direct gap here may be an indirect gap of that smaller cell.", "The transition across r²SCAN+rVV10's least direct gap, at Γ in this cell's folded zone, is forbidden or nearly so: its Kane energy 2|p|²/m is under 0.01 eV. The first transition at that point whose mean Kane energy is 1 eV or more lies 0.55 eV higher.", "Direct absorption that is under 1 per μm, but can still matter in a thick piece, begins at the least direct gap of 2.56 eV.", "Up to 10 eV, the mean ε₂, smoothed by 0.1 eV, has peaks of 7.1 at 3.9 eV and 9.5 at 6.8 eV.", "The mean index rises by 0.1579 from 656 to 486 nm, for an Abbe number of 9.2, which doesn't count, since the crystal absorbs at or near those wavelengths.", "Sunlight (AM1.5G) offers 5.5 mA/cm² above the band gap of 2.56 eV, of which a film 500 nm thick on a mirror, with no reflection at its front, absorbs 1.5. With only the radiative loss of a perfect absorber with that gap, a film's efficiency would be 3.0%."]}, "run_times": {"this_property": ["Our DFT code, HSE06 single point with band energies (16 atoms, 25 k-points, bands at 2 k-points): 2.4 min on 16 vCPUs (AMD EPYC).", "Our DFT code, r²SCAN+rVV10 single point with independent-particle optics (16 atoms, 50 k-points, 217 bands, k·p interpolation between the k-points): 72 s on 4 vCPUs (AMD EPYC).", "Our DFT code, r²SCAN+rVV10 single point with independent-particle optics (16 atoms, 50 k-points, 1 k-point for the optics, 52 empty bands): 31 s on 4 vCPUs (AMD EPYC).", "Together these used 45 vCPU-minutes."]}}